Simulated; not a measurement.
{"formula": "Ca2IrPdP2", "space_group": "Pmc2_1", "property": "plasma frequency and Fermi velocity", "method": {"name": "r²SCAN", "program": "The DFT code and BoltzTraP2 26.3.1", "known_error": "In our tests on 28 metals, its plasma frequencies missed the measured ones by 13% in the median and were mostly too high, most of all in the magnets Fe and FeSn, at 1.7 and 2.6 times the measured."}, "notes": ["BoltzTraP2 interpolated the bands from 990 irreducible k-points. The sums over the Fermi surface are at 300 K, without spin–orbit coupling. The plasma frequency is Drude's, unscreened. All electrons are taken to have one mean free path λ, which isn't calculated. Correlations that make electrons heavier are left out."], "structure": {"cell": {"a": 4.338, "b": 8.278, "c": 6.55}, "sites": [["Ca", "2a", 0, 0.0907, 0], ["Ca", "2a", 0, 0.3665, 0.4551], ["Ir", "2b", 0.5, 0.1563, 0.6857], ["Pd", "2b", 0.5, 0.333, 0.0871], ["P", "2b", 0.5, 0.1097, 0.3305], ["P", "2b", 0.5, 0.4198, 0.7554]], "relaxed_in": "r²SCAN", "starting_structure": "a calculated one, made by putting other elements into a structure from the Materials Project or the Crystallography Open Database and relaxing it with the learned potential PET-OMat"}, "values": {"plasma_frequency_eV": 2.7, "rms_fermi_velocity_1e5_m_per_s": 2.95, "resistivity_times_mean_free_path_1e-16_ohm_m2": 22.2, "lowest_plasma_frequency_eV": 1.99, "highest_plasma_frequency_eV": 3.47, "resistivity_times_mean_free_path_along_best_axis_1e-16_ohm_m2": 15.4, "resistivity_times_mean_free_path_along_worst_axis_1e-16_ohm_m2": 31.6}, "ground_state": {"method": "r²SCAN", "program": "dft", "energy_above_hull_meV_per_atom": 58, "magnetic_order": "none"}, "notes_on_the_results": {"notes": ["The plasma frequency is 3.47 eV along b, 2.42 along c and 1.99 along a, with a root mean square of 2.70. On their own k-mesh, these sums have 0.63 states per eV and atom at the Fermi level.", "The resistivity times λ is 15.4 × 10⁻¹⁶ Ω m² along b, 25.9 along c and 31.6 along a, with a harmonic mean of 22.2."]}, "run_times": {"this_property": ["r²SCAN single point with band energies, 7 runs (12 atoms, 200 k-points): from 15 s (bands at 69 k-points) to 45 s (bands at 990 k-points) on 16 vCPUs (AMD EPYC), summing to 3.1 min.", "BoltzTraP2, band interpolation and Boltzmann transport, 4 runs (12 atoms, 5 bands): from 3 s (69 irreducible k-points) to 7 s (990 irreducible k-points) on 4 vCPUs (AMD EPYC), summing to 16 s.", "Together these used 50 vCPU-minutes."]}}